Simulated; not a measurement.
{"step": "IrF6* → IrF5* + F*", "covered_by": "CH3CH(CH2)CH3*, 3 in the cell, or 2.9 a nm²", "abbreviations": {"CH3CH(CH2)CH3": "isobutyl, C4H9"}, "face": "IrAl(110)", "about": "Part of a network of reactions for the thermal atomic layer deposition of IrAl on itself. The slab was cut from the crystal at rev-vdW-DF2's lattice (a = 3.006 Å), and is 6.5 Å thick, with its lowest 50% of atoms held and Al and Ir outermost. In rev-vdW-DF2 it had the lowest surface energy, by only 1 to 3%, of 8 endings of 5 low-index faces that aren't polar, each in its smallest cell, at chemical potentials midway between those of the film's equilibria with its two neighbouring solids. In rev-vdW-DF2's tests of this slab with Cl, CO and an adatom, a finer k-mesh than the energies' moved an energy of adsorption by up to 0.04 eV (2.2%), a wider cell (where the site was the same) by 0.02 eV (1.0%), and more held layers by 0.08 eV (4.1%), where the percentages are of those energies' mean size.", "method": "Plane-wave PAW DFT in our DFT code. rev-vdW-DF2 made the structures and vibrations, from starts that learned potentials proposed, and r²SCAN+rVV10, optB88-vdW and RPBE are single points on those structures. optB88-vdW is close kin to rev-vdW-DF2, so their agreement shows little. RPBE has no dispersion, so it binds large fragments too weakly, to the slab and to each other. A star marks what is adsorbed. Energies are electronic, with no zero-point energy unless they say so. PET-MAD ran with D3 dispersion. The slab is Al32Ir32, with its lowest 32 atoms held, in a cell of 1.02 nm² by 25 Å, with a dipole correction. Its k-mesh is 2×2 shifted for structures and 3×3 for energies, which are extrapolated from a Gaussian smearing of 0.2 eV. Each energy had a search for lower electronic states. rev-vdW-DF2's also tested for a magnet, and the other methods have spin only where it found one. In a bond or a structure the slab's atoms are marked (s) and the layer's (l), and z is from the slab's highest atom under the layer alone. Atoms count as bonded within 1.22 times the sum of their covalent radii plus 0.1 Å, and hollows of different stacking aren't told apart. Wavenumbers are with the slab held still, so by the reduced mass the stretch of a bond to one of its atoms is too low, by up to about half where that atom is much the lighter. The layer is held still too, so the stretch of a heavy atom's bond to one of its light atoms can be several times too low. The layer's copies are spectators, and whatever the equation names is added to them. Every structure has that same count, which stay whole on the slab but are arranged anew, and its energy is taken against the layer alone, as its own search arranged it, which needn't be the lowest way. What is added can squeeze the spectators into the rest of a small cell, which can cost more than on a wide face at this coverage. Only a metal atom that is added, bare or in a complex, may bond to spectators, and not if one of its ligands is their like. Any other bond to one counts as another species, and so as another step. Whether such a layer would form, or last at a process's temperature, isn't tested here. Each reactant and product is at its lowest found, in a cell of its own with the whole layer. But IrF6* was sought by landing the free molecule, so a lower form may lie behind a barrier. A path may pass through such a form, and the values still count from the given one.", "the_layer_alone_in_rev-vdW-DF2": {"copies_by_their_bonds": {"C to 1 Ir": 3}}, "search": "The learned potential PET-MAD began 18 scans and 40 guesses with the bonds half made, tried tops in 112 further arrangements of the spectators, and refined the lowest. DFT tried 3 of its lowest paths, and a lower one may exist. Moves between sites, of the spectators too, are taken to be faster than the step.", "known_errors": ["Against 15 barriers of small molecules on Ru, Rh, Ir and NiAl, derived from measurements (three are those of functionals that match molecular beams, one of them RPBE), the mean absolute error was 0.41 eV (46% of the mean size) in rev-vdW-DF2, 0.50 (55%) in r²SCAN+rVV10, 0.35 (39%) in optB88-vdW and 0.16 (18%) in RPBE. On average rev-vdW-DF2 put the 7 from the gas 0.56 eV (77%) too low, the 5 splittings on the surface 0.29 eV (31%) too low and the 3 recombinations 0.28 eV (22%) too high. In rev-vdW-DF2, 29 differences between them of over 0.2 eV (0.87 on average) were 58% off, and 86% had the right sign. So rev-vdW-DF2 missed our pass mark (0.2 eV and 25%, with differences under 50% off and 85% right in sign). RPBE met it. Trends between faces are barely tested. No measured case had a halogen, a precursor or a large ligand, or was on Mo or a silicide.", "In all 26 whole reactions that were checked against tabulated enthalpies (of metal halides, carbonyls and RuO₄), all four methods put the way from the gaseous precursor to the film too far uphill, by a mean 1.6 to 1.9 eV a molecule (47% to 57% of the mean size). Their spread doesn't show this error, and how it's shared among the steps is unknown.", "That check is of clean faces. Among spectators only two values were checked, water's binding among O on Ru and CO's barrier to burning among O on Rh (with 0.44 of a layer, against the measured 0.5), and the mean absolute error was 0.18 eV (20% of the mean size) in rev-vdW-DF2, 0.33 (37%) in r²SCAN+rVV10, 0.18 (21%) in optB88-vdW and 0.27 (30%) in RPBE. These are too few for a pass.", "A lower arrangement may exist. A fragment that is no step's reactant has seldom had such a start.", "Of 161 random states and tops on covered faces, a search twice as long from another seed found one lower by over 0.1 eV for 29 (18%), by 1.12 eV at most, and only a higher one for 25. It found one for 1 of the 2 that had none.", "In 14 random cases with no spin in the narrower cells, VASP's r²SCAN+rVV10 gave the saddles' heights over their two ends within 0.008 eV of this program's on average (1.0% of their mean size), and 0.04 eV at worst."], "outcome": "The top is a saddle that was converged on DFT's forces, with a negative curvature along its mode. DFT relaxations from its two sides gave the structures before and after it. Those could stop at 0.05 eV/Å, so either may be a shelf and no true minimum.", "top_above_the_reactants_eV": {"covered": {"rev-vdW-DF2": 0.14, "r²SCAN+rVV10": 0.17, "optB88-vdW": 0.13, "RPBE": 0.16, "range": "0.04 eV, 27% of their mean size (0.04 eV without RPBE)"}}, "top_above_the_free_molecule_eV": {"covered": {"rev-vdW-DF2": -5.15, "r²SCAN+rVV10": -5.62, "optB88-vdW": -5.57, "RPBE": -2.98, "range": "2.64 eV, 55% of their mean size (0.47 eV without RPBE)", "signs": "agree"}, "clean": {"rev-vdW-DF2": -4.17, "r²SCAN+rVV10": -4.51, "optB88-vdW": -4.67, "RPBE": -2.59}}, "rise_of_the_top_from_the_clean_face_eV": {"rev-vdW-DF2": -0.98, "r²SCAN+rVV10": -1.11, "optB88-vdW": -0.9, "RPBE": -0.39, "range": "0.72 eV, 85% of their mean size (0.21 eV without RPBE)", "signs": "agree"}, "rates": {"about": "By transition-state theory, at kT/h over the highest in free energy of the top and the two sides, with no tunnelling, diffusion or count of equivalent paths. Where two fragments meet, a constant is per site, and is to be multiplied by both coverages. The adsorbate's atoms vibrate harmonically on a rigid slab, with imaginary modes and those under 50 cm⁻¹ raised to that, which understates the entropy of what is loosely bound. They leave out the layer's own vibrations and the entropy of its arrangements. The products apart have no energy here, so no rise to them is counted.", "°C": [200, 300, 400], "forward": {"rev-vdW-DF2_zero_point_change_to_the_top_eV": -0.01, "rev-vdW-DF2_prefactor_over_the_top_at_300_°C_per_s": "4.9e+12", "log10_rate_constant_per_s": {"rev-vdW-DF2": [11.4, 11.6, 11.8], "r²SCAN+rVV10": [11.0, 11.3, 11.6], "optB88-vdW": [11.4, 11.7, 11.8], "RPBE": [11.1, 11.4, 11.6], "range": [0.4, 0.4, 0.2], "range_without_RPBE": [0.4, 0.4, 0.2]}}, "from_the_gas": {"about": "Of an ideal gas that is trapped at every collision, and then either leaves or takes this step, on 15 sites a nm². It assumes a free way to where the path begins, which may be a ready hole in the layer, so the real chance may be orders of magnitude lower.", "collisions_per_site_and_s_at_10_Pa": [4600.0, 4200.0, 3900.0], "log10_chance_per_collision_if_the_way_in_is_free": {"rev-vdW-DF2": [0.0, 0.0, 0.0], "r²SCAN+rVV10": [0.0, 0.0, 0.0], "optB88-vdW": [0.0, 0.0, 0.0], "RPBE": [0.0, 0.0, 0.0], "range": [0.0, 0.0, 0.0], "range_without_RPBE": [0.0, 0.0, 0.0]}}}, "in_rev-vdW-DF2": {"apart": {"IrF6*": "Ir to 1 Ir; F to 1 Al (×3)"}, "along_the_path": {"before": {"eV_against_the_top_on_the_structures_mesh": -0.12, "parting_Ir1–F3_Å": 2.24, "bonded": "Ir to 1 Ir; F to 1 Al (×3)"}, "top": {"eV_against_the_top_on_the_structures_mesh": 0.0, "parting_Ir1–F3_Å": 2.79, "bonded": "Ir to 1 Ir; F to 1 Al (×3)"}, "after": {"eV_against_the_top_on_the_structures_mesh": -1.41, "parting_Ir1–F3_Å": 3.94, "bonded": "Ir to 2 Al and 1 Ir; F to 2 Al and 1 Ir; F to 1 Al (×4)"}}, "at_the_top": {"bonds_to_the_slab_Å": {"Ir1–Ir(s)": [2.73], "F3–Al(s)": [1.72], "F6–Al(s)": [1.77], "F7–Al(s)": [1.8]}, "own_bonds_Å": {"Ir1–F2": 1.92, "Ir1–F4": 1.92, "Ir1–F5": 1.9, "Ir1–F6": 2.17, "Ir1–F7": 2.12}, "bader_charge_e": -2.43, "bader_charges_e": {"Ir1": 1.62, "F2": -0.51, "F3": -0.85, "F4": -0.58, "F5": -0.53, "F6": -0.79, "F7": -0.79}, "work_function_eV": {"the_layer_alone": 4.36, "with_it": 5.44}, "wavenumbers_cm-1": "52i 45 72 80 95 112 135 165 190 213 219 253 256 321 374 444 489 527 536 573 596", "to_the_nearest_spectators_Å": ["F3–H(l) 2.11", "F4–H(l) 2.25", "F3–C(l) 2.97"], "structure_Å": "Ir1 0.00 0.00 2.50; F2 -0.65 -1.41 3.62; F3 0.00 2.71 1.80; F4 1.84 0.30 2.96; F5 -0.66 1.32 3.69; F6 0.96 -1.83 1.84; F7 -2.07 -0.02 2.01; Ir(s) 0.29 0.27 -0.20; Al(s) -0.54 2.75 0.16; Al(s) 1.19 -2.20 0.12; Al(s) -2.33 0.27 0.25; H(l) -0.66 4.61 2.43; H(l) 3.40 -1.29 3.27; C(l) 2.69 3.22 2.95"}}, "doubts": ["The barrier to getting through the layer from the gas has no estimate here, and may be what limits this step."], "notes_on_the_results": {"doubts": ["The clean face's top moves an atom of the slab by 1.42 Å, so it doesn't simply lie on the face as that was cut."]}, "run_times": ["a search for a fragment's layers with the learned potential PET-MAD (168 atoms): 4,600 s on 16 vCPUs (AMD EPYC).", "anneals by molecular dynamics, and relaxations with a learned potential, and not DFT (103 atoms): 147 s on one shared H100.", "relaxations with a learned potential, and not DFT (103 atoms): 2 s on one shared H100.", "rev-vdW-DF2 relaxation of a slab in our DFT code, 5 runs (103 atoms): 154 to 395 s each on 16 vCPUs (AMD EPYC, Intel Xeon).", "rev-vdW-DF2 single point on a slab in our DFT code, with a search for lower electronic states, 4 runs (103 to 110 atoms): 56 to 704 s each on 16 vCPUs (AMD EPYC, Intel Xeon).", "a search for a fragment's poses with the learned potential PET-MAD (71 atoms): 830 s on 16 vCPUs (AMD EPYC).", "a search for a step's saddles with the learned potential PET-MAD, 2 runs (71 to 110 atoms): 1,566 to 2,386 s each on 16 vCPUs (Intel Xeon).", "a search for a fragment's poses among spectators with the learned potential PET-MAD (110 atoms): 1,204 s on 16 vCPUs (AMD EPYC).", "rev-vdW-DF2 search for a saddle and its ends in our DFT code, with the learned potential PET-MAD choosing the steps (110 atoms): 760 s on 16 vCPUs (AMD EPYC).", "r²SCAN+rVV10 single point on a slab in our DFT code, with a search for lower electronic states, 2 runs (103 to 110 atoms): 238 to 289 s each on 16 vCPUs (Intel Xeon).", "optB88-vdW single point on a slab in our DFT code, with a search for lower electronic states, 2 runs (103 to 110 atoms): 34 to 40 s each on 16 vCPUs (AMD EPYC).", "RPBE single point on a slab in our DFT code, with a search for lower electronic states, 2 runs (103 to 110 atoms): 36 to 45 s each on 16 vCPUs (AMD EPYC, Intel Xeon).", "rev-vdW-DF2 force constants of an adsorbate by finite differences in our DFT code, 2 runs (110 atoms): 190 to 301 s each on 16 vCPUs (AMD EPYC)."]}